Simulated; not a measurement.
{"series": "Responses to fields and strains: HfO2 with 2n Y on cation sites and n anion vacancies, in a cell of 32 formula units, with the dopants in quasi-random arrangement 3, stress-free", "what_changes": "the number n", "about": "These values are gathered from the members' own records, and the series may have further members that aren't given here. A pair of members is compared in the methods that have both. The methods disagree on it if two put it in opposite orders, each by more than any stated margin, and it's otherwise too close to tell if one is within that margin. Signs are counted likewise. A percentage is null where the mean size is within the margin. Agreement between methods doesn't show that they're right.", "quantities": [{"quantity": "the polar phase's mean static permittivity", "methods_and_checks": ["DFT, for one domain at 0 K, from structures that the learned potential PET-MAD proposed. Each functional has its own relaxations. Against measurements, the static permittivity of stress-free cells in r²SCAN+rVV10 had errors of −31 to +145% (8 values) in HfO2 and its alloys and −11 to +27% (6 values) in ZrO2 and its alloys."], "members": [{"member": "n = 0 (Hf32O64)", "r²SCAN+rVV10": 20.9, "r²SCAN": 21.6, "PBEsol": 22.3, "LDA": 21.1, "HSE06": 20.8}, {"member": "n = 1 (Hf30Y2O63)", "r²SCAN+rVV10": 20.9, "r²SCAN": 21.5, "PBEsol": 22.2, "LDA": 21.1, "HSE06": 20.8}, {"member": "n = 2 (Hf28Y4O62)", "r²SCAN+rVV10": 21.2, "r²SCAN": 21.8, "PBEsol": 22.6, "LDA": 21.7, "HSE06": 21.1}], "agreement": {"margin": 0.2, "all methods": {"on_each_member's_sign": {"agree": 3, "disagree": 0}, "on_each_pair's_order": {"agree": 1, "disagree": 0, "too_close_to_tell": 2}}, "r²SCAN against r²SCAN+rVV10": {"on_each_member's_sign": {"agree": 3, "disagree": 0}, "on_each_pair's_order": {"agree": 1, "disagree": 0, "too_close_to_tell": 2}, "mean_difference": 0.633, "mean_absolute_difference_as_percent_of_the_mean_size": 3.0, "mean_absolute_difference_in_changes_between_members_as_percent_of_their_mean_size": 33.3}, "PBEsol against r²SCAN+rVV10": {"on_each_member's_sign": {"agree": 3, "disagree": 0}, "on_each_pair's_order": {"agree": 2, "disagree": 0, "too_close_to_tell": 1}, "mean_difference": 1.37, "mean_absolute_difference_as_percent_of_the_mean_size": 6.5, "mean_absolute_difference_in_changes_between_members_as_percent_of_their_mean_size": 33.3}, "LDA against r²SCAN+rVV10": {"on_each_member's_sign": {"agree": 3, "disagree": 0}, "on_each_pair's_order": {"agree": 2, "disagree": 0, "too_close_to_tell": 1}, "mean_difference": 0.3, "mean_absolute_difference_as_percent_of_the_mean_size": 1.4, "mean_absolute_difference_in_changes_between_members_as_percent_of_their_mean_size": 100.0}, "HSE06 against r²SCAN+rVV10": {"on_each_member's_sign": {"agree": 3, "disagree": 0}, "on_each_pair's_order": {"agree": 2, "disagree": 0, "too_close_to_tell": 1}, "mean_difference": -0.1, "mean_absolute_difference_as_percent_of_the_mean_size": 0.5, "mean_absolute_difference_in_changes_between_members_as_percent_of_their_mean_size": 0.0}}}, {"quantity": "the polar phase's e33, in C/m²", "methods_and_checks": ["DFT, for one domain at 0 K, from structures that the learned potential PET-MAD proposed. Each functional has its own relaxations. Signs are for an axis along the polarisation, as counted from the fluorite structure. This quantity wasn't checked against measurements in HfO2 or ZrO2."], "members": [{"member": "n = 0 (Hf32O64)", "r²SCAN+rVV10": -1.4, "r²SCAN": -1.27, "PBEsol": -1.34, "LDA": -1.47, "HSE06": -1.3}, {"member": "n = 1 (Hf30Y2O63)", "r²SCAN+rVV10": -1.19, "r²SCAN": -1.06, "PBEsol": -1.13, "LDA": -1.26, "HSE06": -1.06}, {"member": "n = 2 (Hf28Y4O62)", "r²SCAN": -1.05, "PBEsol": -1.06, "HSE06": -1.0}]}, {"quantity": "the polar phase's d33 with its plane clamped, in pm/V", "methods_and_checks": ["DFT, for one domain at 0 K, from structures that the learned potential PET-MAD proposed. Each functional has its own relaxations. Signs are for an axis along the polarisation, as counted from the fluorite structure. This quantity wasn't checked against measurements in HfO2 or ZrO2."], "members": [{"member": "n = 0 (Hf32O64)", "r²SCAN+rVV10": -3.42, "r²SCAN": -3.1, "PBEsol": -3.42, "LDA": -3.64, "HSE06": -3.11}, {"member": "n = 1 (Hf30Y2O63)", "r²SCAN+rVV10": -2.95, "r²SCAN": -2.63, "PBEsol": -2.94, "LDA": -3.15, "HSE06": -2.59}, {"member": "n = 2 (Hf28Y4O62)", "r²SCAN": -2.78, "PBEsol": -2.94, "LDA": -2.97, "HSE06": -2.63}]}, {"quantity": "the tetragonal phase's mean static permittivity", "methods_and_checks": ["DFT, for one domain at 0 K, from structures that the learned potential PET-MAD proposed. Each functional has its own relaxations. Against measurements, the static permittivity of stress-free cells in r²SCAN+rVV10 had errors of −31 to +145% (8 values) in HfO2 and its alloys and −11 to +27% (6 values) in ZrO2 and its alloys."], "members": [{"member": "n = 0 (Hf32O64)", "r²SCAN+rVV10": 79.6, "r²SCAN": 122.1, "PBEsol": 85.4, "LDA": 56.2, "HSE06": 81.3}, {"member": "n = 1 (Hf30Y2O63)", "note": "In r²SCAN and HSE06 the tetragonal cell has distorted with the cell's own period, and only 27 to 53% of the Hf and Zr that could have eight bonds keep them. That can halve its permittivity. The other methods are in a less distorted form.", "r²SCAN+rVV10": 58.1, "r²SCAN": 28.2, "PBEsol": 59.7, "LDA": 42.0, "HSE06": 36.7}, {"member": "n = 2 (Hf28Y4O62)", "note": "In PBEsol the tetragonal cell has distorted with the cell's own period, and only 76% of the Hf and Zr that could have eight bonds keep them. That can halve its permittivity. In r²SCAN+rVV10 the tetragonal cell would deform if it were wholly free, so its permittivity is only that of a held cell. The other methods weren't tested for that. The tetragonal phase's ions don't respond linearly to fields of ±1 MV/cm in r²SCAN+rVV10, so its linear values may hold only for much smaller ones.", "PBEsol": 46.7, "LDA": 29.4, "HSE06": 38.5}]}, {"quantity": "the monoclinic phase's mean static permittivity", "methods_and_checks": ["DFT, for one domain at 0 K, from structures that the learned potential PET-MAD proposed. Each functional has its own relaxations. Against measurements, the static permittivity of stress-free cells in r²SCAN+rVV10 had errors of −31 to +145% (8 values) in HfO2 and its alloys and −11 to +27% (6 values) in ZrO2 and its alloys."], "members": [{"member": "n = 0 (Hf32O64)", "r²SCAN+rVV10": 17.3, "r²SCAN": 17.6, "PBEsol": 18.2, "LDA": 17.5, "HSE06": 17.0}, {"member": "n = 1 (Hf30Y2O63)", "r²SCAN+rVV10": 17.0, "r²SCAN": 17.4, "PBEsol": 18.0, "LDA": 17.2, "HSE06": 16.8}, {"member": "n = 2 (Hf28Y4O62)", "r²SCAN+rVV10": 17.3, "r²SCAN": 17.6, "PBEsol": 18.1, "LDA": 17.3, "HSE06": 16.9}], "agreement": {"margin": 0.2, "all methods": {"on_each_member's_sign": {"agree": 3, "disagree": 0}, "on_each_pair's_order": {"agree": 0, "disagree": 0, "too_close_to_tell": 3}}, "r²SCAN against r²SCAN+rVV10": {"on_each_member's_sign": {"agree": 3, "disagree": 0}, "on_each_pair's_order": {"agree": 0, "disagree": 0, "too_close_to_tell": 3}, "mean_difference": 0.333, "mean_absolute_difference_as_percent_of_the_mean_size": 1.9, "mean_absolute_difference_in_changes_between_members_as_percent_of_their_mean_size": 33.3}, "PBEsol against r²SCAN+rVV10": {"on_each_member's_sign": {"agree": 3, "disagree": 0}, "on_each_pair's_order": {"agree": 0, "disagree": 0, "too_close_to_tell": 3}, "mean_difference": 0.9, "mean_absolute_difference_as_percent_of_the_mean_size": 5.2, "mean_absolute_difference_in_changes_between_members_as_percent_of_their_mean_size": 66.7}, "LDA against r²SCAN+rVV10": {"on_each_member's_sign": {"agree": 3, "disagree": 0}, "on_each_pair's_order": {"agree": 1, "disagree": 0, "too_close_to_tell": 2}, "mean_difference": 0.133, "mean_absolute_difference_as_percent_of_the_mean_size": 0.8, "mean_absolute_difference_in_changes_between_members_as_percent_of_their_mean_size": 66.7}, "HSE06 against r²SCAN+rVV10": {"on_each_member's_sign": {"agree": 3, "disagree": 0}, "on_each_pair's_order": {"agree": 0, "disagree": 0, "too_close_to_tell": 3}, "mean_difference": -0.3, "mean_absolute_difference_as_percent_of_the_mean_size": 1.7, "mean_absolute_difference_in_changes_between_members_as_percent_of_their_mean_size": 66.7}}}]}